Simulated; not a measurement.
{"formula": "LaMgIn4O8", "space_group": "R3m", "property": "plasma frequency and Fermi velocity", "method": {"name": "r²SCAN", "program": "The DFT code and BoltzTraP2 26.3.1", "known_error": "In our tests on 28 metals, its plasma frequencies missed the measured ones by 13% in the median and were mostly too high, most of all in the magnets Fe and FeSn, at 1.7 and 2.6 times the measured."}, "notes": ["BoltzTraP2 interpolated the bands from 116 irreducible k-points. The sums over the Fermi surface are at 300 K, without spin–orbit coupling. The plasma frequency is Drude's, unscreened. All electrons are taken to have one mean free path λ, which isn't calculated. Correlations that make electrons heavier are left out."], "structure": {"cell": {"a": 6.588, "c": 15.862}, "sites": [["La", "3a", 0, 0, 0], ["Mg", "3a", 0, 0, 0.3776], ["In", "3a", 0, 0, 0.757], ["In", "9b", 0.1671, 0.8329, 0.2123], ["O", "3a", 0, 0, 0.1439], ["O", "3a", 0, 0, 0.6199], ["O", "9b", 0.1506, 0.8494, 0.4658], ["O", "9b", 0.1905, 0.8095, 0.9585]], "relaxed_in": "r²SCAN", "starting_structure": "a calculated one from the Alexandria database"}, "values": {"plasma_frequency_eV": 2.47, "rms_fermi_velocity_1e5_m_per_s": 5.53, "resistivity_times_mean_free_path_1e-16_ohm_m2": 46.2}, "ground_state": {"method": "r²SCAN", "program": "dft", "energy_above_hull_meV_per_atom": 108, "magnetic_order": "none"}, "notes_on_the_results": {"notes": ["On their own k-mesh, these sums have 0.11 states per eV and atom at the Fermi level.", "The resistivity times λ is 46.1 × 10⁻¹⁶ Ω m² in the ab plane and 46.3 along c, with a harmonic mean of 46.2.", "The remaining notes are on the crystal's structure and ground state.", "The ground state's Fermi level lies about 2.1 eV above a gap of about 1.4 eV, with 1 electron between them for every 14 atoms, and about 0.6 eV below a gap of about 0.4 eV, with 1 hole between them for every 14 atoms."]}, "run_times": {"this_property": ["r²SCAN single point with band energies (14 atoms, 6×6×6 k-mesh, bands at 44 k-points): 27 s on 4 vCPUs (AMD EPYC).", "r²SCAN single point with band energies, 2 runs (14 atoms, 6×6×6 k-mesh): 13 s (bands at 116 k-points) and 33 s (bands at 320 k-points) on 16 vCPUs (AMD EPYC).", "BoltzTraP2, band interpolation and Boltzmann transport, 2 runs (14 atoms, 1 band): 2 s (44 irreducible k-points) and 2 s (116 irreducible k-points) on 4 vCPUs (Intel Xeon).", "Together these used 14 vCPU-minutes."]}}